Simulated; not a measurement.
{"formula": "TiRhGa", "space_group": "P6_3/mmc", "property": "electric field gradients and quadrupole couplings", "method": {"name": "r²SCAN", "program": "dft", "known_error": "In our tests on 74 crystals, none a known magnet or with a U, 83 quadrupole couplings lay typically 10% from the measured ones, but small ones can be far off, and in four salts with nearly degenerate d orbitals Fe's Mössbauer splittings were mostly 1.6 to 3 times too large."}, "notes": ["The gradients are for atoms at rest. Vzz is the tensor's principal value of largest size. A coupling is the size of eQVzz/h, for the isotope's tabulated quadrupole moment Q (Stone, IAEA, INDC(NDS)-0833, 2021)."], "caution": "Some of these results are doubtful; see the notes after them.", "structure": {"cell": {"a": 4.371, "c": 5.271}, "sites": [["Ti", "2a", 0, 0, 0], ["Rh", "2c", "1/3", "2/3", 0.25], ["Ga", "2d", "1/3", "2/3", 0.75]], "relaxed_in": "r²SCAN", "starting_structure": "a calculated one from the Open Quantum Materials Database"}, "values": {"sites": {"Ti": {"Vzz_1e21_V_per_m2": 0.5, "asymmetry": 0.02, "isotope": "49Ti", "quadrupole_coupling_size_MHz": 3.0, "highest_NQR_line_MHz": 0.642}, "Rh": {"Vzz_1e21_V_per_m2": 8.55, "asymmetry": 0.0}, "Ga": {"Vzz_1e21_V_per_m2": 5.8, "asymmetry": 0.01, "Vzz_axis": "along c (towards a neighbouring Rh)", "isotope": "69Ga", "quadrupole_coupling_size_MHz": 24.0, "highest_NQR_line_MHz": 12.0}}}, "ground_state": {"method": "r²SCAN", "program": "dft", "energy_above_hull_meV_per_atom": 19, "magnetic_order": "antiferromagnetic"}, "notes_on_the_results": {"notes": ["By Löwdin's projections, Ga's p orbital along the axis of Vzz holds 0.77 electrons, and the two across it 0.90 each on average. These counts move charge from anions to cations, so they compare only between sites with like neighbours, and to about 0.03 electron. In our tests an imbalance of under 0.2 electron followed the gradient poorly.", "At Ti and Rh, a coarser mesh of k-points may change the gradient by up to a quarter, or by 0.04 × 10²¹ V/m² where it is small.", "The gradients are those of the magnetic state, whose order, uneven filling of the orbitals or slight distortion can give a site a gradient or an asymmetry that the structure's symmetry forbids. Where it makes a site's atoms differ, the largest is given. Vzz runs from +8.17 to +8.55 at Rh. An NQR line leaves out the hyperfine field of that order, which would split it.", "The remaining notes are on the crystal's structure and ground state.", "Another structure of this formula, one built by analogy with a form of HfRhGa, in space group P-62m, lies 16 meV per atom below the crystal.", "Only some starts reach its moments, and DFT often gives such a metal moments that the real one lacks, so this one's may not be real.", "In its magnetic order, a distortion shifts atoms by up to 0.02 Å, which is averaged out in the structure that is given."]}, "run_times": {"this_property": ["r²SCAN single point with electric field gradients, 2 runs (12 atoms, spin-polarised): 37 s (540 k-points) and 63 s (1,080 k-points) on 16 vCPUs (AMD EPYC).", "r²SCAN single point (12 atoms, 864 k-points, spin-polarised): 76 s on 16 vCPUs (AMD EPYC).", "Together these used 47 vCPU-minutes."]}}